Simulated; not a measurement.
{"material": "perovskite BaZrO₃ with 2 Al for Zr and 1 O vacancy in 8 formula units, in the lowest arrangement found, stress-free", "wanted": "its permittivity, soft modes and gap, as a capacitor's dielectric", "series": ["perovskite BaMO₃ with 2 Al for M and 1 O vacancy in 8 formula units, in the lowest arrangement found, stress-free: M changes", "perovskite BaZrO₃ with 2 M for Zr and 1 O vacancy in 8 formula units, in the lowest arrangement found, stress-free: M changes", "perovskite AZrO₃ with 2 Al for Zr and 1 O vacancy in 8 formula units, in the lowest arrangement found, stress-free: A changes"], "method": "Plane-wave PAW DFT in VASP 6.6.1 (a patched build, r10), at 0 K and without spin, in a neutral periodic cell, Ba₈Zr₆Al₂O₂₃. It has a cutoff of 600 eV, mostly the GW potentials, a correction for Pulay stress, and 8 k-points, moved a quarter of a step off Γ. The learned potential PET-MAD relaxed all 11 distinct arrangements of the added and missing atoms. It then searched for distortions from 188 shaken starts, and PBEsol relaxed its lowest 2 minima and went on from the lowest. The arrangements had two searches, of which the second and longer favoured symmetric ones, and replaced the first only if PBEsol put it 3 meV per formula unit lower. As the cell repeats, its added Al atoms form endless rows of sites under 4 Å apart. Each functional relaxed the atoms and the lattice itself, and went on downhill wherever a vibration at Γ was unstable, alone or with a strain, whose stiffness was taken from the learned potential. So only distortions with this cell's period were tried. Force constants are by central differences: along all 114 directions in PBEsol, and along the soft and polar ones (22 in r²SCAN+rVV10 and 20 in the LDA) in the others, with PBEsol's between the rest. Optical permittivities and Born charges are by perturbation theory, which VASP doesn't have for meta-GGAs. So each permittivity that is labelled r²SCAN+rVV10 has that functional's structure and forces, but PBEsol's optical part and Born charges on that structure. For fields of 1 MV/cm, the atoms are relaxed at fixed strain under the field's forces on their zero-field Born charges, with the symmetry that the field leaves. Gaps are on a finer mesh through Γ. A hybrid's is for the r²SCAN+rVV10 structure, as PBEsol's gap there plus the hybrid's change from it on a coarse mesh. The dielectric-dependent hybrid is PBE0 with its share of exact exchange set to 1 over PBEsol's mean optical permittivity there.", "definitions": "Permittivities are relative and at fixed strain, for one domain with classical ions at 0 K, and have no part from moving walls, hopping defects or carriers. a, b and c are the conventional axes of the ideal perovskite structure, as this cell deforms them. Where it shears them, values along a, b and c are along the three perpendicular directions that lie nearest to them. A mean is a third of the trace. A numerical range is for every force constant being 0.1 eV/Å² stiffer or softer, and a permittivity is given as over a value where a direction that carries a dipole is too flat to resolve. The permittivity between two fields is the change in electric displacement over the change in field, each applied to the relaxed cell. An axis's soft mode is the lowest transverse vibration that gives at least a tenth of the ions' permittivity along it, or else the one that gives most. Where several give about a tenth, a slight change in the forces can change which that is. A negative frequency is an imaginary one. A polar distortion is one that allows a polarisation which the ions on their ideal sites wouldn't, and may be only a dopant's off-centring. Shifts are from the nearest ideal sites, less the anions' mean shift. Their polarisation has no part from the electrons, and includes that of the atoms that move around a dopant or vacancy, which isn't ferroelectricity. Space groups hold within 0.012 Å, and coordinations are Hoppe's effective ones. A cell's framework is the bonds of the cations on Zr's sites, up to 1.3 times each one's mean length. The cell counts as its phase while it keeps most of the ideal framework's bonds, gains few others, and keeps roughly its shape, so it may be tilted, distorted, or rebuilt around a dopant.", "known_errors": ["Against measurements, where the first method is judged by marks that were set beforehand. In these checks alone, a cell with any polar distortion counts as having a 1/ε of 0, since none of the measured crystals is ferroelectric.", "1/ε of zirconates, hafnates, scandates and like perovskites at room temperature, in r²SCAN+rVV10, PBEsol and the LDA: 22 values are off by a mean 10%, 13% and 11%, or with signs −2.5%, −8% and −2.3% (mark 20%). That passes.", "1/ε between undoped oxides or their axes, in r²SCAN+rVV10, PBEsol and the LDA: 20 changes are off by 23%, 24% and 26% of their mean size (mark 50%); the sign is right in 20, 20 and 20 of 20 (mark 80%). That passes. Scored again afterwards, with each polar cell's own permittivity: 20 changes are off by 24%, 26% and 26% of their mean size; the sign is right in 20, 19 and 20 of 20.", "1/ε with doping or alloying, in rutile, perovskites and MgO, where Al in rutile has only a sign, in r²SCAN+rVV10, PBEsol and the LDA: 7 changes are off by 132%, 122% and 136% of their mean size (mark 50%); the sign is right in 8, 5 and 7 of 10 (mark 80%). That misses. Scored again afterwards, with each polar cell's own permittivity: 7 changes are off by 62%, 72% and 63% of their mean size; the sign is right in 8, 6 and 7 of 10.", "The permittivity in a field has no check against measurements for such oxides.", "Undoped oxides' soft modes at room temperature, in r²SCAN+rVV10, PBEsol and the LDA: 11 values are off by a mean 17%, 27% and 15%, or with signs −14%, −27% and −9% (mark 15%). That misses.", "Undoped oxides' lattice constants at room temperature, in r²SCAN+rVV10, PBEsol and the LDA: 12 values are off by a mean 0.2%, 0.3% and 1.2%, or with signs −0.2%, −0.3% and −1.2% (mark 0.5%). That passes.", "Undoped oxides' optical permittivity, which for the first method is PBEsol's on its structure, in r²SCAN+rVV10, PBEsol and the LDA: 7 values are off by a mean 15%, 16% and 15%, or with signs 15%, 16% and 15% (mark 10%). That misses.", "Undoped oxides' gaps, mostly optical ones, in HSE06, the dielectric-dependent hybrid, r²SCAN+rVV10, PBEsol and the LDA: 18 values are off by a mean 8%, 6%, 29%, 42% and 40%, or with signs −2.6%, 3.0%, −29%, −42% and −40% (mark 10%); 11 changes are off by 38%, 20%, 38%, 48% and 43% of their mean size (mark 50%); the sign is right in 10, 11, 10, 9 and 10 of 11 (mark 80%). That passes.", "A ferroelectric cell's permittivity is that of one frozen domain. So a dopant or strain that makes it more polar can lower it here, and yet raise it at room temperature, by bringing the Curie point nearer. No such permittivity has a check against measurements.", "A finer k-mesh moved a soft mode's force constant by up to 0.1 eV/Å² in rutile, anatase and SrTiO₃, which is about 3% of a permittivity of 100, and 30% of one of 1,000. Equivalent axes can differ by as much. Four cases were repeated whole on finer meshes, which moved their gaps by under 1%.", "In the first 63 repeats in Quantum ESPRESSO, with other potentials, PBEsol's 1/ε differed by a median 3%. Soft crystals differed more: KTaO₃'s permittivity was about 330 here and 2,500 there, and BaO's 109 and 75.", "A doped cell is one arrangement, and not an average over them. So the arrangement, and the cell's shape, can decide the sign of a change, and of a trend with the share.", "The learned potential slightly favours polar forms. Of the first 135 cells that were searched again from another seed, two ended lower, by 1 and 4 meV per formula unit. "], "doubts": ["Some of these results are doubtful; see the notes after them."], "static_permittivity_along_a_b_c": {"r²SCAN+rVV10": [43.7, 36.0, 36.0], "PBEsol": [53.5, 37.3, 37.3]}, "mean_static_permittivity": {"r²SCAN+rVV10": 38.5, "PBEsol": 42.7}, "principal_static_permittivities": {"r²SCAN+rVV10": [35.9, 36.1, 43.7], "PBEsol": [36.6, 38.1, 53.5]}, "optical_permittivity_along_a_b_c": {"PBEsol on the r²SCAN+rVV10 structure": [4.74, 4.72, 4.72], "PBEsol": [4.73, 4.73, 4.73]}, "along a (the most polarisable axis in PBEsol)": {"static_permittivity's_numerical_range": {"r²SCAN+rVV10": [42.0, 45.5], "PBEsol": [50.7, 56.7]}, "permittivity_between_fields_of_±1_MV_per_cm": {"r²SCAN+rVV10": 43.5, "PBEsol": 52.2}, "polarisation_gained_in_each_field_uC_per_cm2": {"r²SCAN+rVV10": [3.76, 3.76], "PBEsol": [4.53, 4.53]}, "energy_stored_in_each_field_J_per_cm3": {"r²SCAN+rVV10": [1.88, 1.88], "PBEsol": [2.23, 2.23]}}, "its_share_of_the_ions'_permittivity": {"r²SCAN+rVV10": [0.52, 0.14, 0.14], "PBEsol": [0.52, 0.13, 0.13]}, "the_cell's_lowest_and_highest_optical_vibration_per_cm": {"PBEsol": [48, 821]}, "gap_eV": {"r²SCAN+rVV10": 3.46, "PBEsol": 3.02, "HSE06": 4.49, "dielectric-dependent hybrid": 4.89}, "dielectric-dependent_hybrid's_share_of_exact_exchange": 0.212, "space_group": {"r²SCAN+rVV10": "Amm2, barely polar", "PBEsol": "Amm2, barely polar", "LDA": "Amm2, barely polar"}, "a_b_c_A": {"r²SCAN+rVV10": [4.182, 4.105, 4.105], "PBEsol": [4.164, 4.093, 4.093]}, "angles_deg": {"r²SCAN+rVV10": [90.0, 90.0, 90.0], "PBEsol": [90.0, 90.0, 90.0]}, "volume_per_formula_unit_A3": {"r²SCAN+rVV10": 70.48, "PBEsol": 69.77}, "mean_polar_shift_of_Zr_along_a_b_c_A": {"r²SCAN+rVV10": [0.0, 0.0, 0.0], "PBEsol": [0.0, 0.002, -0.002]}, "polarisation_of_the_ions'_shifts_by_formal_charges_uC_per_cm2": {"r²SCAN+rVV10": 0.0, "PBEsol": 0.2}, "mean_angle_at_the_anions_that_join_octahedra_deg": {"r²SCAN+rVV10": 175.4, "PBEsol": 170.1}, "what_explains_them_in_r²SCAN+rVV10": {"by_element": {"Ba": {"mean_bond_A": 2.921, "shortest_bond_A": 2.853, "coordination": 11.4, "largest_shift_A": 0.05, "mean_PBEsol_born_charge_along_a_b_c_e": [2.86, 2.67, 2.67]}, "Zr": {"mean_bond_A": 2.088, "shortest_bond_A": 2.042, "coordination": 5.9, "largest_shift_A": 0.01, "mean_PBEsol_born_charge_along_a_b_c_e": [6.05, 5.87, 5.87]}, "Al": {"mean_bond_A": 1.908, "shortest_bond_A": 1.802, "coordination": 4.8, "largest_shift_A": 0.29, "mean_PBEsol_born_charge_along_a_b_c_e": [2.11, 3.75, 3.75]}, "O": {"largest_shift_A": 0.15, "mean_PBEsol_born_charge_along_a_b_c_e": [-2.76, -2.79, -2.79]}}, "framework's_bonds": {"ideal": 46, "lost": 0, "new": 0}, "cations_on_the_sites_beside_each_anion_vacancy": ["Al Al"], "valence_edge": {"over_the_mean_potential_at_the_oxygen_cores_eV": 122.06, "elements'_shares": {"O": 0.99}}, "conduction_edge": {"over_the_mean_potential_at_the_oxygen_cores_eV": 125.51, "elements'_shares": {"Zr": 0.9, "Ba": 0.06, "O": 0.05}}}, "changes": {"from": "perovskite BaZrO₃, stress-free", "1000 over the mean static permittivity": {"r²SCAN+rVV10": 5.3, "PBEsol": 5.4, "methods_agree_on_the_sign": "yes"}, "the permittivity between fields of ±1 MV/cm along the most polarisable axis": {"r²SCAN+rVV10": -4.9, "PBEsol": -4.0, "methods_agree_on_the_sign": "too close to tell"}, "the gap, in eV": {"r²SCAN+rVV10": -0.28, "PBEsol": -0.23, "HSE06": -0.26, "dielectric-dependent hybrid": -0.18, "methods_agree_on_the_sign": "yes"}}, "r²SCAN+rVV10_structure": {"cell_A": [[8.365, 0.0, 0.0], [0.0, 8.21, 0.0], [0.0, 0.0, 8.21]], "fractional_positions": {"Ba": "0.0000 0.0040 0.9960; 0.0000 0.0041 0.5039; 0.0000 0.4961 0.9959; 0.0000 0.4959 0.5041; 0.5000 0.0035 0.9965; 0.5000 0.0034 0.5035; 0.5000 0.4965 0.9966; 0.5000 0.4966 0.5034", "Zr": "0.2512 0.2500 0.2500; 0.2493 0.7500 0.2500; 0.2512 0.7500 0.7500; 0.7488 0.2500 0.2500; 0.7507 0.7500 0.2500; 0.7488 0.7500 0.7500", "Al": "0.2154 0.2500 0.7500; 0.7846 0.2500 0.7500", "O": "0.2577 0.2500 0.9834; 0.0000 0.2516 0.2497; 0.2477 0.0013 0.2500; 0.2572 0.2500 0.5166; 0.0000 0.2497 0.7503; 0.2577 0.0166 0.7500; 0.2477 0.7500 0.9987; 0.0000 0.7482 0.2518; 0.2512 0.4988 0.2500; 0.2512 0.7500 0.5012; 0.0000 0.7503 0.7484; 0.2572 0.4834 0.7500; 0.7423 0.2500 0.9834; 0.5000 0.2484 0.2503; 0.7523 0.0013 0.2500; 0.7428 0.2500 0.5166; 0.7423 0.0166 0.7500; 0.7523 0.7500 0.9987; 0.5000 0.7518 0.2482; 0.7488 0.4988 0.2500; 0.7488 0.7500 0.5012; 0.5000 0.7497 0.7516; 0.7428 0.4834 0.7500"}}, "notes_on_the_results": {"doubts": ["In r²SCAN+rVV10 a vibration is so flat that the space group, and the directions of any tilts or polarisation, aren't settled."]}, "run_times": ["a search with the learned potential PET-MAD (39 atoms): 245 s on 16 vCPUs (AMD EPYC).", "a search with the learned potential PET-MAD (39 atoms): 370 s on 32 vCPUs (AMD EPYC).", "PBEsol relaxation in VASP, 3 runs (39 atoms): 475 to 809 s each on 32 vCPUs (AMD EPYC).", "PBEsol forces on displaced atoms in VASP, 4 runs (39 atoms): 1,540 to 3,295 s each on 32 vCPUs (AMD EPYC, Intel Xeon).", "r²SCAN+rVV10 relaxation in VASP, 4 runs (39 atoms): 593 to 2,410 s each on 32 vCPUs (AMD EPYC, Intel Xeon).", "PBEsol permittivity and Born charges by perturbation theory in VASP, 2 runs (39 atoms): 874 to 2,521 s each on 32 vCPUs (AMD EPYC, Intel Xeon).", "r²SCAN+rVV10 forces on displaced atoms in VASP, 5 runs (39 atoms): 775 to 2,281 s each on 32 vCPUs (AMD EPYC, Intel Xeon).", "r²SCAN+rVV10 relaxation under constant forces in VASP (39 atoms): 1,064 s on 32 vCPUs (AMD EPYC).", "r²SCAN+rVV10 levels on a fine mesh in VASP (39 atoms): 1,336 s on 32 vCPUs (Intel Xeon).", "PBEsol relaxation under constant forces in VASP (39 atoms): 396 s on 32 vCPUs (Intel Xeon).", "PBEsol levels on a fine mesh in VASP, 2 runs (39 atoms): 467 to 592 s each on 32 vCPUs (Intel Xeon).", "LDA relaxation in VASP (39 atoms): 499 s on 32 vCPUs (AMD EPYC).", "LDA forces on displaced atoms in VASP, 2 runs (39 atoms): 245 to 1,506 s each on 32 vCPUs (AMD EPYC).", "LDA permittivity and Born charges by perturbation theory in VASP (39 atoms): 2,179 s on 32 vCPUs (Intel Xeon).", "LDA relaxation under constant forces in VASP (39 atoms): 264 s on 32 vCPUs (AMD EPYC).", "LDA levels on a fine mesh in VASP (39 atoms): 471 s on 32 vCPUs (AMD EPYC).", "HSE06 single point in VASP (39 atoms): 1,638 s on 32 vCPUs (Intel Xeon).", "dielectric-dependent hybrid single point in VASP (39 atoms): 699 s on 32 vCPUs (AMD EPYC)."]}